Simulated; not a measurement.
{"series": "added HCl, on Si(111), with one H on each top Si atom", "what_changes": "the coverage", "about": "These values are gathered from the members' own records, and the series may have further members that aren't given here. A pair of members is compared in the methods that have both. The methods disagree on it if two put it in opposite orders, each by more than any stated margin, and it's otherwise too close to tell if one is within that margin. Signs are counted likewise. A percentage is null where the mean size is within the margin. Agreement between methods doesn't show that they're right.", "quantities": [{"quantity": "the mean energy of HCl(g) → HCl(surface, split or whole), in eV", "methods_and_checks": ["r²SCAN+rVV10, on the lowest structures that a search on learned potentials and DFT's relaxations found. A mean or a change counts from the starting surface. RPBE, rev-vdW-DF2 and HSE06 are single points on the r²SCAN+rVV10 structures and lattice, and of those only rev-vdW-DF2 has dispersion. The cell keeps the untreated lattice, so a modified layer can be strained. Energies have no zero-point, thermal or spin–orbit terms, and none is a barrier. Against measurements, r²SCAN+rVV10 overbound atoms on metals by a mean 12% of their bonds (28% for halogens), where RPBE erred by 5%, and its shifts of levels were off by 38%. Both missed our marks. No binding energy was checked on a semiconductor."], "members": [{"member": "0.9 per nm², or 1/9 for each (1×1) cell of the unreconstructed face", "note": "Back bonds broken in the cell: 1. Added atoms that lie beneath a neighbour: 0. Atoms other than H, N, O, S and halogens that lie over 1.2 Å from the starting places that they best match: 1 Si (up to 1.5 Å). Still whole: 0 of the 1 HCl.", "r²SCAN+rVV10": -0.31, "RPBE": 0.03, "rev-vdW-DF2": -0.31, "HSE06": -0.06}, {"member": "1.7 per nm², or 2/9 for each (1×1) cell of the unreconstructed face", "note": "Back bonds broken in the cell: 3. Added atoms that lie beneath a neighbour: 0. Atoms other than H, N, O, S and halogens that lie over 1.2 Å from the starting places that they best match: 1 Si (up to 7.0 Å; 1 lifted by over 1.5 Å, and at most 2.3). Still whole: 0 of the 2 HCl. New bonds among the surface's own atoms: 1 Si–Si.", "r²SCAN+rVV10": -0.49, "RPBE": -0.1, "rev-vdW-DF2": -0.44, "HSE06": -0.31}, {"member": "2.6 per nm², or 1/3 for each (1×1) cell of the unreconstructed face", "note": "Back bonds broken in the cell: 3. Added atoms that lie beneath a neighbour: 0. Atoms other than H, N, O, S and halogens that lie over 1.2 Å from the starting places that they best match: 1 Si (up to 4.0 Å; 1 lifted by over 1.5 Å, and at most 3.2). Still whole: 0 of the 3 HCl.", "r²SCAN+rVV10": -0.67, "RPBE": -0.26, "rev-vdW-DF2": -0.61, "HSE06": -0.45}, {"member": "3.5 per nm², or 4/9 for each (1×1) cell of the unreconstructed face", "note": "Back bonds broken in the cell: 5. Added atoms that lie beneath a neighbour: 0. Atoms other than H, N, O, S and halogens that lie over 1.2 Å from the starting places that they best match: 2 Si (up to 4.4 Å; 2 lifted by over 1.5 Å, and at most 3.3). Still whole: 0 of the 4 HCl. New bonds among the surface's own atoms: 1 Si–Si.", "r²SCAN+rVV10": -0.7, "RPBE": -0.34, "rev-vdW-DF2": -0.65, "HSE06": -0.5}, {"member": "5.2 per nm², or 2/3 for each (1×1) cell of the unreconstructed face", "note": "Back bonds broken in the cell: 6. Added atoms that lie beneath a neighbour: 1. Atoms other than H, N, O, S and halogens that lie over 1.2 Å from the starting places that they best match: 3 Si (up to 4.3 Å; 3 lifted by over 1.5 Å, and at most 3.6). Still whole: 0 of the 6 HCl.", "r²SCAN+rVV10": -0.71, "RPBE": -0.38, "rev-vdW-DF2": -0.66, "HSE06": -0.52}], "agreement": {"margin": 0.03, "all methods": {"on_each_member's_sign": {"agree": 4, "disagree": 0, "too_close_to_tell": 1}, "on_each_pair's_order": {"agree": 8, "disagree": 0, "too_close_to_tell": 2}}, "RPBE against r²SCAN+rVV10": {"on_each_member's_sign": {"agree": 4, "disagree": 0, "too_close_to_tell": 1}, "on_each_pair's_order": {"agree": 8, "disagree": 0, "too_close_to_tell": 2}, "mean_difference": 0.366, "mean_absolute_difference_as_percent_of_the_mean_size": 63.5, "mean_absolute_difference_in_changes_between_members_as_percent_of_their_mean_size": 20.8}, "rev-vdW-DF2 against r²SCAN+rVV10": {"on_each_member's_sign": {"agree": 5, "disagree": 0}, "on_each_pair's_order": {"agree": 8, "disagree": 0, "too_close_to_tell": 2}, "mean_difference": 0.042, "mean_absolute_difference_as_percent_of_the_mean_size": 7.3, "mean_absolute_difference_in_changes_between_members_as_percent_of_their_mean_size": 11.9}, "HSE06 against r²SCAN+rVV10": {"on_each_member's_sign": {"agree": 5, "disagree": 0}, "on_each_pair's_order": {"agree": 8, "disagree": 0, "too_close_to_tell": 2}, "mean_difference": 0.208, "mean_absolute_difference_as_percent_of_the_mean_size": 36.1, "mean_absolute_difference_in_changes_between_members_as_percent_of_their_mean_size": 16.8}}}, {"quantity": "the rise of the vacuum level over the slab's inside, in eV", "methods_and_checks": ["r²SCAN+rVV10, on the lowest structures that a search on learned potentials and DFT's relaxations found. A mean or a change counts from the starting surface. RPBE, rev-vdW-DF2 and HSE06 are single points on the r²SCAN+rVV10 structures and lattice, and of those only rev-vdW-DF2 has dispersion. The cell keeps the untreated lattice, so a modified layer can be strained. Energies have no zero-point, thermal or spin–orbit terms, and none is a barrier. Against measurements, r²SCAN+rVV10 overbound atoms on metals by a mean 12% of their bonds (28% for halogens), where RPBE erred by 5%, and its shifts of levels were off by 38%. Both missed our marks. No binding energy was checked on a semiconductor. A rebuilt layer's shift of levels depends on the structure that its search ended in, which all the methods share. In 76 such layers a second search moved it by a mean 22% (0.24 eV) in r²SCAN+rVV10, and by up to 2 eV, with a change of sign. It moved 78 plain overlayers' shifts by a mean 4%, and seven of those by 0.05 to 0.5 eV."], "members": [{"member": "0.9 per nm², or 1/9 for each (1×1) cell of the unreconstructed face", "r²SCAN+rVV10": 0.32, "RPBE": 0.31, "rev-vdW-DF2": 0.31, "HSE06": 0.34}, {"member": "1.7 per nm², or 2/9 for each (1×1) cell of the unreconstructed face", "r²SCAN+rVV10": 0.27, "RPBE": 0.27, "rev-vdW-DF2": 0.27, "HSE06": 0.3}, {"member": "2.6 per nm², or 1/3 for each (1×1) cell of the unreconstructed face", "r²SCAN+rVV10": 0.38, "RPBE": 0.37, "rev-vdW-DF2": 0.37, "HSE06": 0.41}, {"member": "3.5 per nm², or 4/9 for each (1×1) cell of the unreconstructed face", "r²SCAN+rVV10": 0.45, "RPBE": 0.45, "rev-vdW-DF2": 0.44, "HSE06": 0.49}, {"member": "5.2 per nm², or 2/3 for each (1×1) cell of the unreconstructed face", "r²SCAN+rVV10": 0.63, "RPBE": 0.62, "rev-vdW-DF2": 0.61, "HSE06": 0.68}], "agreement": {"margin": 0.03, "all methods": {"on_each_member's_sign": {"agree": 5, "disagree": 0}, "on_each_pair's_order": {"agree": 10, "disagree": 0}}, "RPBE against r²SCAN+rVV10": {"on_each_member's_sign": {"agree": 5, "disagree": 0}, "on_each_pair's_order": {"agree": 10, "disagree": 0}, "mean_difference": -0.006, "mean_absolute_difference_as_percent_of_the_mean_size": 1.5, "mean_absolute_difference_in_changes_between_members_as_percent_of_their_mean_size": 3.5}, "rev-vdW-DF2 against r²SCAN+rVV10": {"on_each_member's_sign": {"agree": 5, "disagree": 0}, "on_each_pair's_order": {"agree": 10, "disagree": 0}, "mean_difference": -0.01, "mean_absolute_difference_as_percent_of_the_mean_size": 2.4, "mean_absolute_difference_in_changes_between_members_as_percent_of_their_mean_size": 4.7}, "HSE06 against r²SCAN+rVV10": {"on_each_member's_sign": {"agree": 5, "disagree": 0}, "on_each_pair's_order": {"agree": 10, "disagree": 0}, "mean_difference": 0.034, "mean_absolute_difference_as_percent_of_the_mean_size": 8.3, "mean_absolute_difference_in_changes_between_members_as_percent_of_their_mean_size": 8.2}}}, {"quantity": "the mean energy of HCl(g) → HCl(surface, split or whole), with the RPA, in eV", "methods_and_checks": ["r²SCAN+rVV10, as for the other mean energy. The RPA is exact exchange and the random-phase approximation's correlation on PBEsol's orbitals, in the DFT code, as single points without spin on the r²SCAN+rVV10 structures, and rSE adds renormalised single excitations. The slabs have one shifted k-point, or 2×2 where that needed a large correction, and 10 Å or more of vacuum, and the response a cutoff of 200 eV, with the DFT code's own corrections for the mesh and that cutoff. A 2×2 mesh moved three such energies by at most 2%, and six with large corrections by 1 to 22% (about 0.02 eV at most). 400 eV moved three on Si(100) by about 1%. These values haven't been checked against measurements."], "members": [{"member": "0.9 per nm², or 1/9 for each (1×1) cell of the unreconstructed face", "r²SCAN+rVV10": -0.31, "RPA": -0.08, "RPA+rSE": -0.31}, {"member": "1.7 per nm², or 2/9 for each (1×1) cell of the unreconstructed face", "r²SCAN+rVV10": -0.49, "RPA": -0.39, "RPA+rSE": -0.55}, {"member": "2.6 per nm², or 1/3 for each (1×1) cell of the unreconstructed face", "r²SCAN+rVV10": -0.67, "RPA": -0.53, "RPA+rSE": -0.69}, {"member": "3.5 per nm², or 4/9 for each (1×1) cell of the unreconstructed face", "r²SCAN+rVV10": -0.7, "RPA": -0.57, "RPA+rSE": -0.72}, {"member": "5.2 per nm², or 2/3 for each (1×1) cell of the unreconstructed face", "r²SCAN+rVV10": -0.71, "RPA": -0.58, "RPA+rSE": -0.73}], "agreement": {"margin": 0.03, "all methods": {"on_each_member's_sign": {"agree": 5, "disagree": 0}, "on_each_pair's_order": {"agree": 8, "disagree": 0, "too_close_to_tell": 2}}, "RPA against r²SCAN+rVV10": {"on_each_member's_sign": {"agree": 5, "disagree": 0}, "on_each_pair's_order": {"agree": 8, "disagree": 0, "too_close_to_tell": 2}, "mean_difference": 0.146, "mean_absolute_difference_as_percent_of_the_mean_size": 25.3, "mean_absolute_difference_in_changes_between_members_as_percent_of_their_mean_size": 26.7}, "RPA+rSE against r²SCAN+rVV10": {"on_each_member's_sign": {"agree": 5, "disagree": 0}, "on_each_pair's_order": {"agree": 8, "disagree": 0, "too_close_to_tell": 2}, "mean_difference": -0.024, "mean_absolute_difference_as_percent_of_the_mean_size": 4.2, "mean_absolute_difference_in_changes_between_members_as_percent_of_their_mean_size": 11.9}}}, {"quantity": "the energy to take off SiCl₂(g), in eV", "methods_and_checks": ["r²SCAN+rVV10. Each value is one local removal from the lowest structure that a search found, with ligands from within 5 Å. What stays behind was only relaxed, so a value is an upper bound, and can jump by several eV between members with the atom that was within reach and how well its hole heals. All the methods share those structures, so their agreement doesn't make such a jump a trend in etching. None has been checked against a measurement. RPBE, rev-vdW-DF2 and HSE06 are single points on the r²SCAN+rVV10 structures and lattice, and of those only rev-vdW-DF2 has dispersion. The cell keeps the untreated lattice, so a modified layer can be strained. Energies have no zero-point, thermal or spin–orbit terms, and none is a barrier."], "members": [{"member": "1.7 per nm², or 2/9 for each (1×1) cell of the unreconstructed face", "note": "Bonds cut: 1 Si–Si and 1 Si–H. It had 2 of its 2 ligands already.", "r²SCAN+rVV10": 1.96, "RPBE": 1.09, "rev-vdW-DF2": 1.68, "HSE06": 1.56}, {"member": "2.6 per nm², or 1/3 for each (1×1) cell of the unreconstructed face", "note": "Bonds cut: 1 Si–Si and 1 Si–Cl. It had 2 of its 2 ligands already.", "r²SCAN+rVV10": 1.96, "RPBE": 1.06, "rev-vdW-DF2": 1.66, "HSE06": 1.54}, {"member": "3.5 per nm², or 4/9 for each (1×1) cell of the unreconstructed face", "note": "Bonds cut: 1 Si–Si and 1 Si–Cl. It had 2 of its 2 ligands already.", "r²SCAN+rVV10": 2.13, "RPBE": 1.15, "rev-vdW-DF2": 1.81, "HSE06": 1.65}, {"member": "5.2 per nm², or 2/3 for each (1×1) cell of the unreconstructed face", "note": "Bonds cut: 1 Si–Si and 1 Si–H. It had 2 of its 2 ligands already.", "r²SCAN+rVV10": 1.96, "RPBE": 1.0, "rev-vdW-DF2": 1.68, "HSE06": 1.48}], "agreement": {"margin": 0.03, "all methods": {"on_each_member's_sign": {"agree": 4, "disagree": 0}, "on_each_pair's_order": {"agree": 3, "disagree": 0, "too_close_to_tell": 3}}, "RPBE against r²SCAN+rVV10": {"on_each_member's_sign": {"agree": 4, "disagree": 0}, "on_each_pair's_order": {"agree": 3, "disagree": 0, "too_close_to_tell": 3}, "mean_difference": -0.927, "mean_absolute_difference_as_percent_of_the_mean_size": 46.3, "mean_absolute_difference_in_changes_between_members_as_percent_of_their_mean_size": 76.5}, "rev-vdW-DF2 against r²SCAN+rVV10": {"on_each_member's_sign": {"agree": 4, "disagree": 0}, "on_each_pair's_order": {"agree": 3, "disagree": 0, "too_close_to_tell": 3}, "mean_difference": -0.295, "mean_absolute_difference_as_percent_of_the_mean_size": 14.7, "mean_absolute_difference_in_changes_between_members_as_percent_of_their_mean_size": 27.5}, "HSE06 against r²SCAN+rVV10": {"on_each_member's_sign": {"agree": 4, "disagree": 0}, "on_each_pair's_order": {"agree": 3, "disagree": 0, "too_close_to_tell": 3}, "mean_difference": -0.445, "mean_absolute_difference_as_percent_of_the_mean_size": 22.2, "mean_absolute_difference_in_changes_between_members_as_percent_of_their_mean_size": 58.8}}}, {"quantity": "the energy to take off SiCl₃(g), in eV", "methods_and_checks": ["r²SCAN+rVV10. Each value is one local removal from the lowest structure that a search found, with ligands from within 5 Å. What stays behind was only relaxed, so a value is an upper bound, and can jump by several eV between members with the atom that was within reach and how well its hole heals. All the methods share those structures, so their agreement doesn't make such a jump a trend in etching. None has been checked against a measurement. RPBE, rev-vdW-DF2 and HSE06 are single points on the r²SCAN+rVV10 structures and lattice, and of those only rev-vdW-DF2 has dispersion. The cell keeps the untreated lattice, so a modified layer can be strained. Energies have no zero-point, thermal or spin–orbit terms, and none is a barrier."], "members": [{"member": "2.6 per nm², or 1/3 for each (1×1) cell of the unreconstructed face", "note": "Bonds cut: 1 Si–Si. It had 3 of its 3 ligands already.", "r²SCAN+rVV10": 2.9, "RPBE": 2.06, "rev-vdW-DF2": 2.92, "HSE06": 2.59}, {"member": "3.5 per nm², or 4/9 for each (1×1) cell of the unreconstructed face", "note": "Bonds cut: 1 Si–Si. It had 3 of its 3 ligands already. With the rest in its lowest known form it would be 3.05 eV in r²SCAN+rVV10.", "r²SCAN+rVV10": 3.16, "RPBE": 2.27, "rev-vdW-DF2": 3.18, "HSE06": 2.77}, {"member": "5.2 per nm², or 2/3 for each (1×1) cell of the unreconstructed face", "note": "Bonds cut: 1 Si–Si, 1 Si–H and 1 Si–Cl. It had 2 of its 3 ligands, and took 1 from other atoms.", "r²SCAN+rVV10": 3.3, "RPBE": 2.41, "rev-vdW-DF2": 3.28, "HSE06": 2.94}], "agreement": {"margin": 0.03, "all methods": {"on_each_member's_sign": {"agree": 3, "disagree": 0}, "on_each_pair's_order": {"agree": 3, "disagree": 0}}, "RPBE against r²SCAN+rVV10": {"on_each_member's_sign": {"agree": 3, "disagree": 0}, "on_each_pair's_order": {"agree": 3, "disagree": 0}, "mean_difference": -0.873, "mean_absolute_difference_as_percent_of_the_mean_size": 28.0, "mean_absolute_difference_in_changes_between_members_as_percent_of_their_mean_size": 12.5}, "rev-vdW-DF2 against r²SCAN+rVV10": {"on_each_member's_sign": {"agree": 3, "disagree": 0}, "on_each_pair's_order": {"agree": 3, "disagree": 0}, "mean_difference": 0.00667, "mean_absolute_difference_as_percent_of_the_mean_size": 0.6, "mean_absolute_difference_in_changes_between_members_as_percent_of_their_mean_size": 10.0}, "HSE06 against r²SCAN+rVV10": {"on_each_member's_sign": {"agree": 3, "disagree": 0}, "on_each_pair's_order": {"agree": 3, "disagree": 0}, "mean_difference": -0.353, "mean_absolute_difference_as_percent_of_the_mean_size": 11.3, "mean_absolute_difference_in_changes_between_members_as_percent_of_their_mean_size": 20.0}}}, {"quantity": "the energy to take off SiCl₄(g), in eV", "methods_and_checks": ["r²SCAN+rVV10. Each value is one local removal from the lowest structure that a search found, with ligands from within 5 Å. What stays behind was only relaxed, so a value is an upper bound, and can jump by several eV between members with the atom that was within reach and how well its hole heals. All the methods share those structures, so their agreement doesn't make such a jump a trend in etching. None has been checked against a measurement. RPBE, rev-vdW-DF2 and HSE06 are single points on the r²SCAN+rVV10 structures and lattice, and of those only rev-vdW-DF2 has dispersion. The cell keeps the untreated lattice, so a modified layer can be strained. Energies have no zero-point, thermal or spin–orbit terms, and none is a barrier."], "members": [{"member": "3.5 per nm², or 4/9 for each (1×1) cell of the unreconstructed face", "note": "Bonds cut: 1 Si–Si, 2 Si–H and 3 Si–Cl. It had 1 of its 4 ligands, and took 3 from other atoms. With the rest in its lowest known form it would be 0.21 eV in r²SCAN+rVV10. Its own record lists a doubt.", "r²SCAN+rVV10": 4.71, "RPBE": 3.78, "rev-vdW-DF2": 4.61, "HSE06": 4.37}, {"member": "5.2 per nm², or 2/3 for each (1×1) cell of the unreconstructed face", "note": "Bonds cut: 1 Si–Cl and 1 Si–Si. It had 3 of its 4 ligands, and took 1 from other atoms.", "r²SCAN+rVV10": 1.48, "RPBE": 0.63, "rev-vdW-DF2": 1.45, "HSE06": 0.94}], "agreement": {"margin": 0.03, "all methods": {"on_each_member's_sign": {"agree": 2, "disagree": 0}, "on_each_pair's_order": {"agree": 1, "disagree": 0}}, "RPBE against r²SCAN+rVV10": {"on_each_member's_sign": {"agree": 2, "disagree": 0}, "on_each_pair's_order": {"agree": 1, "disagree": 0}, "mean_difference": -0.89, "mean_absolute_difference_as_percent_of_the_mean_size": 28.8, "mean_absolute_difference_in_changes_between_members_as_percent_of_their_mean_size": 2.5}, "rev-vdW-DF2 against r²SCAN+rVV10": {"on_each_member's_sign": {"agree": 2, "disagree": 0}, "on_each_pair's_order": {"agree": 1, "disagree": 0}, "mean_difference": -0.065, "mean_absolute_difference_as_percent_of_the_mean_size": 2.1, "mean_absolute_difference_in_changes_between_members_as_percent_of_their_mean_size": 2.2}, "HSE06 against r²SCAN+rVV10": {"on_each_member's_sign": {"agree": 2, "disagree": 0}, "on_each_pair's_order": {"agree": 1, "disagree": 0}, "mean_difference": -0.44, "mean_absolute_difference_as_percent_of_the_mean_size": 14.2, "mean_absolute_difference_in_changes_between_members_as_percent_of_their_mean_size": 6.2}}}]}